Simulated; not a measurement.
{"formula": "RbC10", "space_group": "Im-3", "property": "orbital make-up of the electronic states", "method": {"name": "r²SCAN, with Löwdin's projections of the states", "program": "our DFT code", "known_error": "In our tests on 61 crystals, our DFT code and VASP agreed within 0.05 eV on a centre and 1 point on a share nine times in ten, but another choice of orbitals often changes a share by 10 to 60% of itself, and typically moves a centre by 0.1 eV, or by 0.3 for an early metal's d and 0.7 for a metal's p."}, "notes": ["Our DFT code projects the states on free atoms' orbitals, made orthogonal by Löwdin's method, and our own script averages over energy, so counts and shares are approximate.", "A shell's centre is the mean energy of the middle 80% of its filled states, over all its element's atoms, and its marks are the means around their 10% and 90% points. Its count includes its share of the bonds, so a formally empty shell has one too.", "Energies are from the valence-band top, and states are counted down to −17 eV. A shell may have gaps between its marks, so its centre is a mean and needn't be a level. Weight in a distant band can pull a mark far out, and the centre too.", "The shares of the highest filled and the lowest empty state are means over any states that are degenerate with them. Those within 0.3 eV can differ, since a flatter band nearby can outweigh that state.", "The rest of the states lies in shells that aren't named, such as most elements' outer s, or in no orbital, as between the atoms. Most metals' empty p shells aren't projected on, so their neighbours' counts and shares take in part of that weight.", "These states are calculated without spin–orbit coupling, which would split Rb 4p."], "values": {"filled_shells": {"Rb 4p": {"electrons_per_atom": 6.0, "centre_eV": -12.58, "lower_mark_eV": -12.8, "upper_mark_eV": -12.4}, "C 2p": {"electrons_per_atom": 3.0, "centre_eV": -6.88, "lower_mark_eV": -13.3, "upper_mark_eV": -2.3}}, "shares_within_0.3_eV_of_the_valence_band_top_percent": {"C 2p": 94, "the rest": 6}, "shares_within_0.3_eV_of_the_conduction_band_bottom_percent": {"C 2p": 92, "the rest": 8}, "shares_of_the_highest_filled_state_percent": {"C 2p": 94, "the rest": 6}, "shares_of_the_lowest_empty_state_percent": {"C 2p": 91, "the rest": 9}}, "structure": {"cell": {"a": 11.581}, "sites": [["Rb", "12e", 0.2199, 0, 0.5], ["C", "24g", 0, 0.0615, 0.301], ["C", "48h", 0.0621, 0.2237, 0.1995], ["C", "48h", 0.1007, 0.1235, 0.262]], "relaxed_in": "r²SCAN", "starting_structure": "a measured one from the Crystallography Open Database"}, "ground_state": {"method": "r²SCAN", "program": "our DFT code", "energy_above_hull_meV_per_atom": 248, "magnetic_order": "none"}, "notes_on_the_results": {"notes": ["The highest energy at which Rb 4p holds most of the states is −12.27 eV, and the next band begins 0.30 eV above that.", "The remaining notes are on the crystal's structure and ground state.", "At its size, the gap in r²SCAN is typically 20 to 40% too narrow, by our tests, and can be under half the real one."]}, "run_times": {"this_property": ["Our DFT code, r²SCAN single point with density of states (66 atoms, 4×4×4 k-mesh, 7×7×7 k-mesh for the density of states): 1.7 min on 16 vCPUs (Intel Xeon)."]}}